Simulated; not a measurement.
{"formula": "Li7CuSi2", "space_group": "Pnma", "property": "relaxed structure and formation energy", "method": {"name": "r²SCAN", "program": "dft", "known_error": "On alloys and other crystals with few anions or none in our tests, it missed measured formation enthalpies by 0.05 eV per atom and volumes by 1.5% on average. Its competing phases and elements may have used one too. Put on one zero, their energies agreed within 0.13 meV per atom in nine of ten, but about one magnetic run in fifty ended in another state."}, "notes": ["The hull is built from a list of measured and predicted phases of these elements, in the same method. Most of those were relaxed by a learned potential and then loosely by DFT, which in a few left the potential's cell as it was.", "In our tests the cohesive energies of 22 transition metals missed by 0.4 eV per atom on average, and a compound carries its elements' errors in proportion.", "The states at the Fermi level are averaged over about 0.1 eV.", "A label such as Li1 counts that element's sites, in the structure's order.", "The formation energy is relative to bcc Li, fcc Cu and diamond Si.", "Our list of phases has no other structure of this formula, so none was compared."], "values": {"formation_energy_eV_per_atom": -0.247, "energy_above_hull_meV_per_atom": 3, "cohesive_energy_eV_per_atom": 2.67, "band_gap_eV": 0.0, "states_at_fermi_level_per_eV_per_atom": 0.18, "unenhanced_sommerfeld_coefficient_mJ_per_K2_per_mol_of_atoms": 0.41, "density_g_per_cm3": 1.87, "volume_Å3_per_atom": 14.98, "magnetic_order": "none", "dimensions_of_bonding": 3, "is_polar": false, "nearest_neighbours_Å": {"Cu–Si": 2.29, "Li–Li": 2.52, "Li–Si": 2.58}, "neighbours": {"Li1": "3 Si (1 at 2.63 and 2 at 2.70 Å), 8 Li (7 at 2.67 to 2.86 and 1 at 3.33 Å) and 2 Cu at 3.10 Å", "Li2": "7 Li at 2.52 to 3.14 Å, 3 Cu (1 at 2.67 and 2 at 2.74 Å) and 2 Si at 2.83 Å [1 more Si at 3.23 Å]", "Li3 and Li7": "7 Li at 2.52 to 2.83 Å and 4 Si at 2.68 to 3.02 Å", "Li4": "3 Si (1 at 2.58 and 2 at 2.66 Å) and 8 Li (6 at 2.67 to 2.78 and 2 at 3.33 to 3.36 Å)", "Li5": "9 Li at 2.68 to 3.37 Å, 3 Si (1 at 2.72 and 2 at 2.75 Å) and 2 Cu at 2.82 Å", "Li6": "7 Li (5 at 2.57 to 2.69 and 2 at 3.10 Å), 1 Cu at 2.61 Å and 3 Si (2 at 2.68 and 1 at 2.88 Å) [2 more Cu at 3.07 Å]", "Cu": "2 Si at 2.29 and 2.30 Å (172° apart) and 10 Li at 2.61 to 3.10 Å", "Si1": "1 Cu at 2.30 Å and 12 Li at 2.58 to 3.02 Å", "Si2": "1 Cu at 2.29 Å and 10 Li at 2.66 to 2.81 Å [1 more Li at 3.23 Å]"}, "lowest_mixture_of_other_formulas": [{"formula": "Li21Si5", "space_group": "F-43m", "share_of_atoms": 0.581, "formation_energy_eV_per_atom": -0.238, "structure_is_from": "the Materials Project"}, {"formula": "Li5Cu2Si2", "space_group": "P-3m1", "share_of_atoms": 0.397, "formation_energy_eV_per_atom": -0.278, "structure_is_by_analogy": true}, {"formula": "Li6Cu7", "space_group": "R-3m", "share_of_atoms": 0.022, "formation_energy_eV_per_atom": -0.036, "structure_is_from": "Alexandria"}], "energy_above_that_mixture_meV_per_atom": 3}, "structure": {"cell": {"a": 7.936, "b": 4.43, "c": 17.042}, "sites": [["Li", "4c", 0.0196, 0.25, 0.122], ["Li", "4c", 0.1111, 0.25, 0.9598], ["Li", "4c", 0.1522, 0.25, 0.8131], ["Li", "4c", 0.1898, 0.25, 0.2574], ["Li", "4c", 0.3577, 0.25, 0.1206], ["Li", "4c", 0.4464, 0.25, 0.9681], ["Li", "4c", 0.4769, 0.25, 0.8183], ["Cu", "4c", 0.2747, 0.25, 0.5384], ["Si", "4c", 0.1951, 0.25, 0.4088], ["Si", "4c", 0.3164, 0.25, 0.6711]], "relaxed_in": "r²SCAN", "before_relaxation": {"source": "a calculated one from the Materials Project", "space_group": "Pnma", "cell": {"a": 7.903, "b": 4.391, "c": 17.157}, "sites": [["Li", "4c", 0.0238, 0.25, 0.1213], ["Li", "4c", 0.1106, 0.25, 0.9568], ["Li", "4c", 0.1448, 0.25, 0.8106], ["Li", "4c", 0.1908, 0.25, 0.2568], ["Li", "4c", 0.362, 0.25, 0.1204], ["Li", "4c", 0.4465, 0.25, 0.9669], ["Li", "4c", 0.4697, 0.25, 0.818], ["Cu", "4c", 0.2749, 0.25, 0.5377], ["Si", "4c", 0.1971, 0.25, 0.4069], ["Si", "4c", 0.3121, 0.25, 0.6712]]}}, "notes_on_the_results": {"notes": ["DFT reaches this structure both by itself and after a learned potential has taken the relaxation's first steps. No distortion of lower symmetry was looked for, except any that an order of spins or orbitals brings, so the crystal may be unstable against one.", "The relaxed crystal is itself among the listed phases, one from the Materials Project, and the Materials Project or the COD lists a sample in its space group.", "No moments survive from a start with parallel spins."]}, "run_times": {"relaxation_and_ground_state": ["The learned potential PET-MAD, first guess at the structure, which DFT may not use (40 atoms): 18 s on 4 vCPUs (AMD EPYC).", "r²SCAN single point, 5 runs (40 atoms): from 13 s (48 k-points, light settings) to 21 s (16 k-points, spin-polarised) on 16 vCPUs (AMD EPYC), summing to 86 s.", "r²SCAN relaxation, 2 runs (40 atoms): 14 s (24 k-points, 4 steps) and 28 s (80 k-points, 6 steps) on 16 vCPUs (AMD EPYC).", "r²SCAN single point with band energies (40 atoms, 80 k-points, bands at 108 k-points): 37 s on 16 vCPUs (AMD EPYC).", "Together these used 45 vCPU-minutes."]}}